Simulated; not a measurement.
{"formula": "Ni2TeO6", "space_group": "P4_2/mnm", "property": "orbital make-up of the electronic states", "method": {"name": "r²SCAN+U (U = 2.4 eV on Ni), with Löwdin's projections of the states", "program": "our DFT code", "known_error": "In our tests on eleven compounds of Cr to Ni, VASP's U, which acts on other orbitals than our DFT code's, gave the d states 1 to 9 points more of the valence edge, in one made the lowest empty state another band's, and moved the d states' centre up by up to 0.4 eV and the anion's p down by up to 0.6 in the five where those were compared, while another choice of orbitals often changes a share by 10 to 60% of itself."}, "notes": ["Our DFT code projects the states on free atoms' orbitals, made orthogonal by Löwdin's method, and our own script averages over energy, so counts and shares are approximate.", "A shell's centre is the mean energy of the middle 80% of its filled states, over all its element's atoms, and its marks are the means around their 10% and 90% points. Its count includes its share of the bonds, so a formally empty shell has one too.", "What a shell has below the lowest energy that is counted, as in the 2s bands of N, O and F, is left out, so its count can be short.", "Energies are from the Fermi level, and states are counted down to −12 eV, or −17 for Te 5s. A shell may have gaps between its marks, so its centre is a mean and needn't be a level. Weight in a distant band can pull a mark far out, and the centre too.", "The U lowers the filled states of the shell that it acts on and raises the empty ones, so these figures depend on its size.", "Densities of states are of both spins, and are converged to about 5%, except beside narrow peaks and in dips. Those at the Fermi level are averaged over about 0.1 eV, so beside a steep edge they take in its tail.", "The rest of the states lies in shells that aren't named, such as most elements' outer s, or in no orbital, as between the atoms. Most metals' empty p shells aren't projected on, so their neighbours' counts and shares take in part of that weight.", "These states are calculated without spin–orbit coupling, which would split Te 5p.", "The remaining notes are on the crystal's structure and ground state.", "r²SCAN+U can choose the wrong magnetic order, or give one to a crystal that really has none."], "caution": "The crystal's structure or ground state is in some doubt; see the notes after the results.", "values": {"filled_shells": {"Ni 3d": {"electrons_per_atom": 8.0, "centre_eV": -3.4, "lower_mark_eV": -5.8, "upper_mark_eV": -1.2}, "Te 5s": {"electrons_per_atom": 0.7, "centre_eV": -10.21, "lower_mark_eV": -10.5, "upper_mark_eV": -6.8}, "Te 5p": {"electrons_per_atom": 1.2, "centre_eV": -6.0, "lower_mark_eV": -7.3, "upper_mark_eV": -2.8}, "O 2p": {"electrons_per_atom": 5.0, "centre_eV": -3.3, "lower_mark_eV": -6.7, "upper_mark_eV": -0.8}}, "states_at_the_fermi_level_per_eV_per_atom": 0.17, "mean_states_per_eV_per_atom_in_ranges_from_the_fermi_level": {"−1.5 to 0 eV": 0.79, "−0.3 to 0 eV": 0.27, "0 to 0.3 eV": 0.14, "0 to 1.5 eV": 0.15}, "shares_at_the_fermi_level_percent": {"O 2p": 64, "Ni 3d": 31, "Te 5p": 1, "the rest": 4}, "states_at_the_fermi_level_per_eV_per_atom_of_its_element": {"Ni 3d": 0.23, "Te 5s": 0.001, "Te 5p": 0.014, "O 2p": 0.16}}, "structure": {"cell": {"a": 4.527, "c": 8.891}, "sites": [["Ni", "4e", 0, 0, 0.3334], ["Te", "2a", 0, 0, 0], ["O", "4f", 0.3047, 0.3047, 0], ["O", "8j", 0.3086, 0.3086, 0.3329]], "relaxed_in": "r²SCAN+U (U = 2.4 eV on Ni)", "starting_structure": "a guess, made by putting other elements into another crystal's structure, and relaxing or resizing it with learned potentials"}, "ground_state": {"method": "r²SCAN+U", "program": "our DFT code", "energy_above_hull_meV_per_atom": 69, "magnetic_order": "ferromagnetic", "kind_of_order_is_decided_in_this_method": false}, "notes_on_the_results": {"notes": ["Within 1.5 eV of the Fermi level the density of states, per eV and atom and averaged over about 0.1 eV, is highest (1.24) at −1.30 eV. It stays above half of that from −1.48 to −0.38 eV. Within 1.5 eV of the Fermi level it is lowest (0.000) at the upper end of that range.", "The remaining notes are on the crystal's structure and ground state.", "The magnetic order is undecided, since the lowest states are too close to rank with confidence.", "The electrons with a U may settle in several states, and this is the lowest that a search found in this cell.", "The crystal comes out as a metal with its U, which suits insulators: a U favours moments, and an order of charges or orbitals that would open a gap can be missed."]}, "run_times": {"this_property": ["Our DFT code, r²SCAN+U single point with density of states (18 atoms, 256 k-points, 1,800-point k-mesh for the density of states, spin-polarised): 93 s on 16 vCPUs (Intel Xeon)."]}}